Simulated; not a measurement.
{"formula": "MgTi5Mn4", "space_group": "P4/mmm", "property": "magnetic ground state among collinear orders", "method": {"name": "r²SCAN", "program": "dft", "known_error": "On metals of V to Ni other than oxides and halides in our tests, it told rightly whether a magnet has a net moment or is an antiferromagnet in 82 of 96, made strong magnets' net moments 14% too large on average, and gave moments to 13 of 22 that have no magnetic order. Its competing phases and elements may have used any of our builds. Put on one zero, their energies agreed within 0.13 meV per atom in nine of ten, but about one magnetic run in fifty ended in another state."}, "notes": ["The moments are spins alone, and a site's is that within a sphere whose radius is about 0.4 of its atom's shortest bond.", "A label such as Ti1 counts that element's sites, in the structure's order.", "Moments that are too large can reverse the polarisation's sign, as they do in iron.", "In our tests r²SCAN made most magnetic metals' net moments too large, a few by over half. A weak moment can be several times too large, and even a large one may not be real."], "caution": "Some of these results are doubtful; see the notes after them.", "values": {"magnetic_order": "ferrimagnetic", "kind_of_order_is_decided_in_this_method": false, "net_moment_μB_per_formula_unit": 1.85, "magnetisation_T": 0.15, "site_moments_μB": {"Ti1": -0.87, "Ti2": -0.23, "Ti3": -0.6, "Mn1": 0.47, "Mn2": 2.25}, "spin_polarisation_at_fermi_level_percent": -63, "list_of_orders": [{"order": "the ground state's order (spins opposed in all of the Mn2–Ti1 pairs at 2.61 Å, none of the Mn2–Mn2 pairs at 3.01 Å and none at 13.24 Å)", "energy_meV_per_magnetic_atom": 0}, {"order": "spins opposed in all of the Mn2–Ti1 pairs at 2.61 Å, none of the Mn2–Mn2 pairs at 3.01 Å and all at 13.24 Å", "energy_meV_per_magnetic_atom": 1.7}, {"order": "spins opposed in 1/5 of the Mn2–Mn2 pairs at 3.01 Å and all at 13.24 Å (no moment on Ti)", "energy_meV_per_magnetic_atom": 99}]}, "structure": {"cell": {"a": 3.015, "c": 16.252}, "sites": [["Mg", "1a", 0, 0, 0], ["Ti", "1d", 0.5, 0.5, 0.5], ["Ti", "2h", 0.5, 0.5, 0.1365], ["Ti", "2h", 0.5, 0.5, 0.3103], ["Mn", "2g", 0, 0, 0.2168], ["Mn", "2g", 0, 0, 0.4075]], "relaxed_in": "r²SCAN", "starting_structure": "a calculated one from the Alexandria database"}, "ground_state": {"method": "r²SCAN", "program": "dft", "energy_above_hull_meV_per_atom": 28}, "notes_on_the_results": {"notes": ["By their coarse meshes of k-points, the list's energies can be several meV off.", "The polarisation is averaged over about 0.1 eV, and is negative since it favours the minority spin.", "The magnetic order is undecided, since the lowest states are too close to rank with confidence. One of them has opposed spins and no net moment, and the values are for another.", "This is the lowest state found from 38 collinear starts. The list's distances and energies, per magnetic atom, are from rougher runs with fewer k-points, on the structure relaxed from parallel spins. Some spins of a parallel start turned over by themselves, so there is no relaxed parallel state to compare with. The list leaves out further states, from +192 up. The atoms that count as magnetic here are half of the Mn."]}}